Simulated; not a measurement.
{"step": "SiBr2I* → SiBr2* + I*", "face": "C49-TiSi₂(021)", "about": "Part of a network of reactions for the thermal atomic layer deposition of TiSi2 on itself. The slab was cut from the crystal at rev-vdW-DF2's lattice (a = 3.537, b = 13.585, c = 3.572 Å), and is 8.6 Å thick, with its lowest 56% of atoms held and Si outermost. In rev-vdW-DF2 it had the lowest surface energy, by only 0.1%, of 34 endings of 9 low-index faces that aren't polar, each in its smallest cell, at chemical potentials midway between those of the film's equilibria with its two neighbouring solids. In rev-vdW-DF2's tests of this slab with Cl, CO and an adatom, a finer k-mesh than the energies' moved an energy of adsorption by up to 0.010 eV (0.7%), a wider cell (where the site was the same) by 0.01 eV (0.8%), and more held layers by 0.04 eV (3.3%), where the percentages are of those energies' mean size. By rev-vdW-DF2's static energies this ending would take up more Si even at the film's Si-poor limit, so a lone fragment here binds to a face that would probably be partly covered. The solid TiSi2 of a cycle's reactions is the usual form, against which this one's static energy is -0.015 eV an atom in rev-vdW-DF2. The film is taken to be this form of the crystal, though it may grow in another, or be amorphous.", "method": "Plane-wave PAW DFT in our DFT code. rev-vdW-DF2 made the structures and vibrations, from starts that learned potentials proposed, and r²SCAN+rVV10, optB88-vdW and RPBE are single points on those structures. optB88-vdW is close kin to rev-vdW-DF2, so their agreement shows little, and RPBE has no dispersion, so it binds large fragments too weakly. A star marks what is adsorbed. Each fragment is alone in its cell on a clean face, where a film that grows is crowded and rough. Energies are electronic, with no zero-point energy unless they say so. The slab is Ti30Si60, with its lowest 50 atoms held, in a cell of 1.36 nm² by 25 Å, with a dipole correction. Its k-mesh is 2×2 shifted for structures and 3×3 for energies, which are extrapolated from a Gaussian smearing of 0.2 eV. Each energy had a search for lower electronic states. rev-vdW-DF2's also tested for a magnet, and the other methods have spin only where it found one. Wavenumbers are with the slab held still, so by the reduced mass the stretch of a bond to one of its atoms is too low, by up to about half where that atom is much the lighter. Reactants and products are each at their lowest found, and apart, from runs that aren't among those timed here. Atoms count as bonded within 1.22 times the sum of their covalent radii plus 0.1 Å, and hollows of different stacking aren't told apart.", "search": "The learned potential PET-MAD began 18 scans and 40 guesses with the bonds half made, and refined the lowest, which it also tried at 24 other places. Another learned potential climbed from 32 copies of the lowest tops. A second search began from a low pose of SiBr2I* that DFT had relaxed, and DFT also tried pulling that apart. DFT tried 2 of the lowest paths, and a lower one may exist. Moves between sites and conformers are taken to be faster than the step. One calculator jumped between all these structures, which is the likely cause of any warning on its trajectory's energy.", "known_errors": ["Against 15 barriers of small molecules on Ru, Rh, Ir and NiAl, derived from measurements (three are those of functionals that match molecular beams, one of them RPBE), the mean absolute error was 0.41 eV (46% of the mean size) in rev-vdW-DF2, 0.50 (55%) in r²SCAN+rVV10, 0.35 (39%) in optB88-vdW and 0.16 (18%) in RPBE. On average rev-vdW-DF2 put the 7 from the gas 0.56 eV (77%) too low, the 5 splittings on the surface 0.29 eV (31%) too low and the 3 recombinations 0.28 eV (22%) too high. In rev-vdW-DF2, 29 differences between them of over 0.2 eV (0.87 on average) were 58% off, and 86% had the right sign. So rev-vdW-DF2 missed our pass mark (0.2 eV and 25%, with differences under 50% off and 85% right in sign). RPBE met it. Trends between faces are barely tested. No measured case had a halogen, a precursor or a large ligand, or was on Mo or a silicide.", "A random 162 steps were searched again on PET-MAD alone, about three times as hard and from another seed. In rev-vdW-DF2 its top was over 0.1 eV lower (about 14% of a typical barrier) in 24, and that much higher in 11. Only 10 of the lower ones were converged saddles that lead to the products, and those were at most 0.5 eV lower.", "As a test of the program alone, VASP made r²SCAN+rVV10 single points on the same structures for 1099 steps of smaller fragments without spin. Its barriers differed from our DFT code's by a mean 0.004 eV (0.6% of their mean size), and by at most 0.03."], "outcome": "The top is a saddle that was converged on DFT's forces, with a negative curvature along its mode. DFT relaxations from its two sides gave the structures before and after it. Those could stop at 0.05 eV/Å, so either may be a shelf and no true minimum.", "reaction_energy_eV": {"rev-vdW-DF2": -0.57, "r²SCAN+rVV10": -0.82, "optB88-vdW": -0.6, "RPBE": -1.01, "range": "0.44 eV, 59% of their mean size (0.25 eV without RPBE)", "signs": "agree"}, "in_rev-vdW-DF2": {"apart": {"SiBr2I*": "Si to 1 Si and 1 Ti; Br to 1 Si and 2 Ti; I to 1 Si and 1 Ti", "SiBr2*": "Si to 2 Si", "I*": "I to 1 Si and 1 Ti"}, "along_the_path": {"before": {"eV_against_the_top_on_the_structures_mesh": -0.2, "parting_Si2–I4_Å": 2.75, "bonded": "Si to 1 Si; I to 1 Si and 1 Ti"}, "top": {"eV_against_the_top_on_the_structures_mesh": 0.0, "parting_Si2–I4_Å": 3.59, "bonded": "Si to 1 Si; I to 1 Si and 1 Ti"}, "after": {"eV_against_the_top_on_the_structures_mesh": -1.06, "parting_Si2–I4_Å": 5.39, "bonded": "Si to 2 Si; I to 1 Si and 1 Ti"}}, "at_the_top": {"bonds_to_the_slab_Å": {"Si2–Si(s)": [2.26], "I4–Si(s)": [2.57], "I4–Ti(s)": [2.97]}, "own_bonds_Å": {"Br1–Si2": 2.23, "Si2–Br3": 2.23}, "bader_charge_e": -0.68, "bader_charges_e": {"Br1": -0.61, "Si2": 0.97, "Br3": -0.62, "I4": -0.42}, "work_function_eV": {"clean": 4.95, "with_it": 4.61}, "d_band_centre_of_the_bonded_atoms_when_clean_eV": 1.01, "largest_move_of_a_slab_atom_Å": 0.33, "wavenumbers_cm-1": "112i 19 24 29 49 64 65 75 120 153 430 449", "structure_Å": "Br1 0.00 0.00 3.16; Si2 0.72 1.57 1.75; Br3 1.40 3.31 2.96; I4 4.02 0.16 1.64; Si(s) 0.58 1.37 -0.49; Ti(s) 5.01 1.11 -0.98; Si(s) 3.18 -1.01 -0.49"}}, "doubts": ["Some of these results are doubtful; see the notes after them."], "notes_on_the_results": {"doubts": ["SiBr2I* moves an atom of the slab by 1.18 Å, so it doesn't simply lie on the face as that was cut.", "SiBr2I* is 0.32 eV higher in rev-vdW-DF2 in the lowest pose found with no bond past the usual limit."]}, "run_times": ["a search for a fragment's poses with the learned potential PET-MAD (94 atoms): 693 s on 16 vCPUs (Intel Xeon).", "a search for a step's saddles with the learned potential PET-MAD, 2 runs (94 atoms): 811 to 1,204 s each on 16 vCPUs (AMD EPYC, Intel Xeon).", "rev-vdW-DF2 search for a saddle and its ends in our DFT code, with the learned potential PET-MAD choosing the steps, 5 runs (94 atoms): 399 to 2,852 s each on 16 vCPUs (AMD EPYC, Intel Xeon).", "rev-vdW-DF2 relaxation of a slab in our DFT code (90 atoms): 52 s on 16 vCPUs (Intel Xeon).", "rev-vdW-DF2 single point on a slab in our DFT code, with a search for lower electronic states, 3 runs (90 to 94 atoms): 31 to 394 s each on 16 vCPUs (AMD EPYC, Intel Xeon).", "r²SCAN+rVV10 single point on a slab in our DFT code, with a search for lower electronic states, 2 runs (90 to 94 atoms): 101 to 119 s each on 16 vCPUs (AMD EPYC).", "optB88-vdW single point on a slab in our DFT code, with a search for lower electronic states, 2 runs (90 to 94 atoms): 33 to 40 s each on 16 vCPUs (AMD EPYC).", "RPBE single point on a slab in our DFT code, with a search for lower electronic states, 2 runs (90 to 94 atoms): 40 to 44 s each on 16 vCPUs (AMD EPYC).", "searches for saddles and their ends with a learned potential, and not DFT (94 atoms): 13 s on one shared H100.", "rev-vdW-DF2 force constants of an adsorbate by finite differences in our DFT code (94 atoms): 610 s on 16 vCPUs (AMD EPYC)."]}